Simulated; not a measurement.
{"formula": "Cu3In2GaSe6", "space_group": "C2", "property": "surface energy and band edges", "of": {"face": "(1 1 0)", "terminations": ["In, with Se at 0.28 Å, In at 0.54 Å and Se at 0.85 Å beneath it as cut", "Se, with Cu at 0.17 Å, Se at 0.30 Å, Cu at 0.66 Å, Se at 0.88 Å, Ga at 1.20 Å and Se at 1.61 Å beneath it as cut"]}, "method": {"name": "r²SCAN on a slab", "program": "dft"}, "notes": ["The cut breaks 5.6 Cu–Se (2.42 to 2.43 Å) and 3.4 In–Se (2.60 to 2.62 Å) bonds per nm², for the two new faces together.", "The slab's two sides differ, so its energy and stress are their means, and any pair of numbers is in the order of the terminations.", "The slab is bare and stoichiometric. A learned potential (PET-OMat) chose its cut.", "The remaining notes are on the crystal's structure and ground state.", "r²SCAN puts Cu's and Ag's filled d levels too high, so such a compound's gap is typically 0.6 to 1.1 eV too narrow, and can close."], "caution": "Some of these results are doubtful; see the notes after them.", "values": {"mean_surface_energy_J_per_m2": null, "ionisation_energy_eV": null, "electron_affinity_eV": null}, "structure": {"cell": {"a": 8.107, "b": 11.491, "c": 12.828, "beta": 108.41}, "sites": [["Cu", "2a", 0, 0, 0], ["Cu", "2b", 0, 0.2508, 0.5], ["Cu", "4c", 0.1661, 0.502, 0.3288], ["Cu", "4c", 0.1717, 0.7517, 0.8412], ["In", "2a", 0, 0.501, 0], ["In", "2b", 0, 0.7516, 0.5], ["In", "4c", 0.1656, 1.0014, 0.3295], ["Ga", "4c", 0.1659, 0.2509, 0.8318], ["Se", "4c", 0.0745, 0.6287, 0.6802], ["Se", "4c", 0.0765, 0.8686, 0.1552], ["Se", "4c", 0.089, 0.3692, 0.1752], ["Se", "4c", 0.0968, 0.1321, 0.6652], ["Se", "4c", 0.2306, 0.3798, 0.4897], ["Se", "4c", 0.2326, 0.1303, -0.0034]], "relaxed_in": "r²SCAN", "starting_structure": "a calculated one from the Materials Project", "slab": {"atoms": 72, "thickness_A": 19.2, "surface_cell": {"a": 7.03, "b": 12.83, "gamma": 100.5}}}, "ground_state": {"method": "r²SCAN", "program": "dft", "energy_above_hull_meV_per_atom": 4, "magnetic_order": "none"}, "notes_on_the_results": {"notes": ["Those differ slightly, which adds to the error of any difference between the runs, and can by itself fail a check.", "As cut, the slab seems to have an electric field inside, from a polar cut or from charge that passes between its sides, and it wasn't relaxed. Another termination of this face needn't have one. Such a field tilts a slab's levels, and makes its energy depend on its thickness. So its figures are unreliable, and none is given as a value."], "on_the_method": {"known_error": "None applies, since it gives no value."}}, "run_times": {"this_property": ["The learned potential PET-OMat, first guess at the structure, which DFT may not use (24 atoms): 8 s on 4 vCPUs (AMD EPYC).", "The learned potential PET-OMat, screening and relaxations of candidate slabs, 6 runs: from 72 s (at most 128 atoms, 1 face) to 10 min (at most 128 atoms, 15 faces) on 16 vCPUs (AMD EPYC), summing to 23 min.", "r²SCAN single point, 30 runs: from 21 s (24 atoms, 16 k-points, cell with vacuum) to 18 min (144 atoms, 24 k-points, cell with vacuum) on 16 vCPUs (AMD EPYC), summing to 1.9 h.", "r²SCAN single point, 2 runs (24 atoms, 9 k-points, cell with vacuum): 43 to 45 s each on 4 vCPUs (AMD EPYC).", "r²SCAN relaxation in a fixed cell, 6 runs (cell with vacuum): from 40 s (24 atoms, 16 k-points, 4 steps) to 2.7 min (120 atoms, 4 k-points, 5 steps) on 16 vCPUs (AMD EPYC), summing to 8.9 min.", "r²SCAN single point with band energies, 4 runs: from 21 s (24 atoms, 45 k-points, bands at 1 k-point) to 9.5 min (120 atoms, 9 k-points, bands at 14 k-points, cell with vacuum) on 16 vCPUs (AMD EPYC), summing to 13 min.", "r²SCAN single point with band energies (24 atoms, 30 k-points, bands at 1 k-point): 58 s on 4 vCPUs (AMD EPYC).", "HSE06 single point (24 atoms, 30 k-points): 54 s on 32 vCPUs (AMD EPYC).", "HSE06 single point, 3 runs (cell with vacuum): from 83 s (24 atoms, 9 k-points) to 8.2 min (72 atoms, 4 k-points) on 16 vCPUs (AMD EPYC), summing to 11 min.", "HSE06 single point (24 atoms, 30 k-points): 11 min on 32 vCPUs (Intel Xeon).", "HSE06 single point with band energies (24 atoms, 30 k-points, bands at 5 k-points): 76 s on 32 vCPUs (AMD EPYC).", "Together these used 53 vCPU-hours.", "These runs were for 7 cuts of its faces together."]}}